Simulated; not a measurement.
{"formula": "TaNiGe", "space_group": "Pnma", "property": "core-level shift in X-ray photoemission", "of": {"line": "Ni 2p", "reference": "NiAl, in space group 221"}, "method": {"name": "r²SCAN without spin–orbit coupling, with a core electron lifted to the Fermi level on one atom in a supercell of 48 atoms, and the valence electrons relaxed (ΔSCF). Our own script subtracts the reference crystal's result", "program": "VASP 6.6.1", "known_error": "In our tests on 43 lines of metals it missed the measured shifts by 0.3 eV on average, and Pd's and Pt's in intermetallics were about 0.6 too high."}, "notes": ["A positive shift is a higher binding energy than the reference's. The initial-state part is from the level's depth in the ground state, and the screening part is positive where the hole is screened less well than in the reference. Satellites, vibrations and surfaces are left out.", "The level's depth is from the crystal's own cell, and the screening part from two runs of the supercell with the same settings, with the hole and without. There the hole's atom is a species of its own, and the others may have softer PAW files.", "The reference was calculated at its measured structure."], "structure": {"cell": {"a": 6.26, "b": 3.746, "c": 7.15}, "sites": [["Ta", "4c", 0.0146, 0.25, 0.1763], ["Ni", "4c", 0.1636, 0.25, 0.5738], ["Ge", "4c", 0.2857, 0.25, 0.8866]], "relaxed_in": "r²SCAN", "starting_structure": "a calculated one from the Materials Project"}, "values": {"binding_energy_from_the_fermi_level_eV": 852.79, "binding_energy_shift_eV": -0.01, "initial_state_part_eV": 0.11, "screening_part_eV": -0.12, "counted_from": "the Fermi level", "reference_counted_from": "the Fermi level"}, "ground_state": {"method": "r²SCAN", "program": "our DFT code", "energy_above_hull_meV_per_atom": 0, "magnetic_order": "none"}, "run_times": {"this_property": ["VASP, r²SCAN ground state with its core levels, 2 runs: 33 s (2 atoms, 8,788 k-points) and 9.2 min (12 atoms, 540 k-points) on 16 vCPUs.", "VASP, r²SCAN ΔSCF core-level binding energy from a ground state and a core-hole run, 2 runs: 3.7 min (32 atoms, 4×4×4 k-mesh) and 20 min (48 atoms, 45 k-points) on 16 vCPUs (AMD EPYC).", "Together these used 9.0 vCPU-hours.", "Its runs, timed or not, include those on its reference."]}}